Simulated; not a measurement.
{"formula": "CuAlP2Se6", "space_group": "R3", "property": "point defect", "of": {"defect": "F on Se's site", "site_is_one_of": [["Se", "9b", 0.0105, 0.3477, 0.1454], ["Se", "9b", 0.0252, 0.6497, 0.9774]]}, "method": {"name": "r²SCAN+rVV10 supercell at one k-point, searched from several starting structures in PBEsol, corrected for its size, and set against HSE06's band edges", "program": "VASP 6.6.1, with our DFT code for the band edges and the permittivity, and pydefect 0.10.1 for the correction", "known_error": "Twenty donors' levels were 0.15 eV from measured ones on average, but the seven deeper than 0.1 eV were 0.4 off and the worst 1.4; formation energies were 0.5 eV off for Schottky and Frenkel pairs, nearly all in halides, and a like calculation of neutral oxygen vacancies was 0.8 eV off."}, "notes": ["Charges from +1 to −1 were calculated, in a supercell of 50 atoms whose images lie 9.9 Å apart. There, at one mean-value k-point, away from Γ, VASP relaxed twelve defect structures with PBEsol, and then, with r²SCAN+rVV10, the best at each charge that the defect held. A relaxation stops, often at its first step in the second functional, once it is predicted to gain under 4 meV more in the first or 8 meV in the second, and that gain is counted. One that runs out of steps may have up to 50 meV left. The size correction (after Kumagai and Oba) uses a static permittivity of 5.6 to 12.8 by axis.", "Only the nearest neighbours are listed, so longer bonds may be left out.", "The remaining notes are on the crystal's structure and ground state.", "r²SCAN+rVV10 puts Cu's and Ag's filled d levels too high, so such a compound's gap is typically 0.6 to 1.1 eV too narrow, and can close."], "caution": "Some of these results are doubtful; see the notes after them.", "structure": {"cell": {"a": 6.299, "c": 20.07}, "sites": [["Cu", "3a", 0, 0, 0], ["Al", "3a", 0, 0, 0.4033], ["P", "3a", 0, 0, 0.6747], ["P", "3a", 0, 0, 0.7848], ["Se", "9b", 0.0105, 0.3477, 0.1454], ["Se", "9b", 0.0252, 0.6497, 0.9774]], "relaxed_in": "r²SCAN+rVV10", "starting_structure": "a calculated one from the Materials Project"}, "values": {"stable_charges": null, "transition_levels": null, "formation_energy_with_fermi_level_at_valence_band_top_eV": null, "formation_energy_with_fermi_level_in_mid_gap_eV": null}, "ground_state": {"method": "r²SCAN+rVV10", "program": "our DFT code", "energy_above_hull_meV_per_atom": 0, "magnetic_order": "none"}, "notes_on_the_results": {"notes": ["The band edges are HSE06's, by our DFT code, 2.3 eV apart. Aligned by the mean electrostatic potential, HSE06's valence-band top lies 0.41 eV below r²SCAN+rVV10's, and its conduction-band bottom 0.21 eV above r²SCAN+rVV10's, whose gap is 1.65 eV with the supercell's settings. Unless it is said below, a deep level stays put while those edges move, so its depth changes by that edge's shift.", "The defect's levels aren't settled, since at a charge of 0 the whole cell rearranged. Started from the same rearrangement, the perfect supercell gains nothing that matters in PBEsol, so the rearrangement is the defect's own, and reaches too far for this cell.", "The study goes on without counting those runs of the defect, so none of the numbers below is settled. As the Fermi level rises through the gap, the defect's charge goes from +1 to −1. (+1/−1) isn't settled: at a charge of 0, a state that holds its hole may be missing. Whatever that state's energy, the charges +1 and −1 cross 0.62 eV above the valence-band top and 1.65 eV below the conduction-band bottom, so the acceptor level is at least that deep. The charge of +1 may not be stable at all, since the state at a charge of 0 may lie lower.", "At a charge of +1, it has 1 P at 1.60 Å, where Se had 1 P at 2.19 Å and 1 Al at 2.53 Å (of which 1 Al is now 3.33 Å away), and lies 0.8 Å off the site. At a charge of −1, it has 1 Al at 1.70 Å, where Se had 1 P at 2.19 Å and 1 Al at 2.53 Å (of which 1 P is now 2.77 Å away), and lies 0.9 Å off the site.", "Formation energy, not settled: 1.29 eV with the Fermi level in mid-gap (1.19 eV at the valence-band top and 0.16 eV at the conduction-band bottom), under the conditions of growth that favour the defect most, with chemical potentials, counted from the elements at 0 K, of −4.31 eV for F and −0.05 eV for Se, in equilibrium with solid PSe from the Materials Project, solid Cu₃PSe₄ from the Materials Project and solid AlF₃ from the Materials Project.", "At a charge of 0 at least one starting structure didn't settle, or rearranged the whole cell, and is left out. It didn't settle on every site, so a lower one may have been missed.", "These further numbers aren't settled. Another state at a charge of 0 isn't counted, since the whole cell rearranged. If it is counted, then by r²SCAN+rVV10's own states, at +1, 0 and −1, the metastable (0/−1) lies 0.61 eV above the valence-band top, and the uncounted state at a charge of 0 misses being stable by 0.00 eV. A carrier in a wide orbital is counted from its band edge there, and moves with it from r²SCAN to HSE06. The energy of so spread a hole depends on the cell. At its one k-point, the perfect crystal's highest filled level lies 0.08 eV below the valence-band top.", "The remaining notes are on the crystal's structure and ground state.", "The crystal's relaxation moved far from the starting structure."]}, "run_times": {"this_property": ["Our DFT code, r²SCAN single point, 2 runs (10 atoms): 11 s (50 k-points) and 23 s (196 k-points) on 4 vCPUs (AMD EPYC).", "Our DFT code, r²SCAN single point with band energies, 4 runs (10 atoms): from 14 s (50 k-points, bands at 25 k-points) to 20 s (50 k-points, bands at 64 k-points) on 4 vCPUs (AMD EPYC), summing to 66 s.", "Our DFT code, HSE06 single point with band energies (10 atoms, 50 k-points, bands at 3 k-points): 74 s on 16 vCPUs (Intel Xeon).", "Our DFT code, r²SCAN DFPT Γ-point phonons, permittivity and Born charges with their ground state (10 atoms, 81 k-points, further k-points of its own for the field's response): 62 s on 16 vCPUs (AMD EPYC).", "pydefect, finite-size charge corrections, 11 runs: 2 to 3 s each on 4 vCPUs, summing to 24 s.", "Its runs, timed or not, include those on the perfect crystal, and any on an element, but not those behind its hull of competing phases."]}}